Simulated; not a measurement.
{"step": "Ti(N(CH3)2)2(NH3)(Cp)* → Ti(N(CH3)2)2(NH2)(Cp)* + H*", "abbreviations": {"Cp": "cyclopentadienyl, C5H5"}, "face": "TiN(100)", "about": "Part of a network of reactions for the thermal atomic layer deposition of TiN on itself. The slab was cut from the crystal at rev-vdW-DF2's lattice (a = 4.230 Å), and is 6.4 Å thick, with its lowest 50% of atoms held and N and Ti outermost. In rev-vdW-DF2 it had the lowest surface energy of 6 endings with the film's own formula, of 6 low-index faces that aren't polar, each in its smallest cell. In rev-vdW-DF2's tests of this slab with Cl, CO and an adatom, a finer k-mesh than the energies' moved an energy of adsorption by up to 0.03 eV (1.4%), a wider cell (where the site was the same) by 0.010 eV (0.5%), and more held layers by 0.12 eV (6.2%), where the percentages are of those energies' mean size. Its low work function can bring the program's warning of density in the vacuum, but 7.5 Å more vacuum moved the energies of NH₃, NH₂ and Br by under 0.001 eV (0.1% of their binding). Vibrations are taken on a rigid slab, so by the reduced mass the stretch of a bond to one of its N, other than H's, can be a quarter or more too low.", "method": "Plane-wave PAW DFT in our DFT code. rev-vdW-DF2 made the structures and vibrations, from starts that learned potentials proposed, and r²SCAN+rVV10, optB88-vdW and RPBE are single points on those structures. optB88-vdW is close kin to rev-vdW-DF2, so their agreement shows little, and RPBE has no dispersion, so it binds large fragments too weakly. A star marks what is adsorbed. Each fragment is alone in its cell on a clean face, where a film that grows is crowded and rough. Energies are electronic, with no zero-point energy unless they say so. The slab is Ti60N60, with its lowest 60 atoms held, in a cell of 1.34 nm² by 25 Å, with a dipole correction. Its k-mesh is 2×2 shifted for structures and 2×2 shifted for energies, which are extrapolated from a Gaussian smearing of 0.2 eV. Each energy had a search for lower electronic states. rev-vdW-DF2's also tested for a magnet, and the other methods have spin only where it found one. Wavenumbers are with the slab held still, so by the reduced mass the stretch of a bond to one of its atoms is too low, by up to about half where that atom is much the lighter. Reactants and products are each at their lowest found, and apart, from runs that aren't among those timed here. Atoms count as bonded within 1.22 times the sum of their covalent radii plus 0.1 Å, and hollows of different stacking aren't told apart.", "search": "The learned potential PET-MAD began 18 scans and 40 guesses with the bonds half made, and refined the lowest, which it also tried at 24 other places. Another learned potential climbed from 32 copies of the lowest tops. DFT tried 3 of the lowest paths, and a lower one may exist. Moves between sites and conformers are taken to be faster than the step. One calculator jumped between all these structures, which is the likely cause of any warning on its trajectory's energy.", "known_errors": ["Against 15 barriers of small molecules on Ru, Rh, Ir and NiAl, derived from measurements (three are those of functionals that match molecular beams, one of them RPBE), the mean absolute error was 0.41 eV (46% of the mean size) in rev-vdW-DF2, 0.50 (55%) in r²SCAN+rVV10, 0.35 (39%) in optB88-vdW and 0.16 (18%) in RPBE. On average rev-vdW-DF2 put the 7 from the gas 0.56 eV (77%) too low, the 5 splittings on the surface 0.29 eV (31%) too low and the 3 recombinations 0.28 eV (22%) too high. In rev-vdW-DF2, 29 differences between them of over 0.2 eV (0.87 on average) were 58% off, and 86% had the right sign. So rev-vdW-DF2 missed our pass mark (0.2 eV and 25%, with differences under 50% off and 85% right in sign). RPBE met it. Trends between faces are barely tested. No measured case had a halogen, a precursor or a large ligand, or was on Mo or a silicide.", "In all 26 whole reactions that were checked against tabulated enthalpies (of metal halides, carbonyls and RuO₄), all four methods put the way from the gaseous precursor to the film too far uphill, by a mean 1.6 to 1.9 eV a molecule (47% to 57% of the mean size). Their spread doesn't show this error, and how it's shared among the steps is unknown.", "A random 162 steps were searched again on PET-MAD alone, about three times as hard and from another seed. In rev-vdW-DF2 its top was over 0.1 eV lower (about 14% of a typical barrier) in 24, and that much higher in 11. Only 10 of the lower ones were converged saddles that lead to the products, and those were at most 0.5 eV lower.", "As a test of the program alone, VASP made r²SCAN+rVV10 single points on the same structures for 1099 steps of smaller fragments without spin. Its barriers differed from our DFT code's by a mean 0.004 eV (0.6% of their mean size), and by at most 0.03."], "outcome": "The top is a saddle that was converged on DFT's forces, with a negative curvature along its mode. DFT relaxations from its two sides gave the structures before and after it. Those could stop at 0.05 eV/Å, so either may be a shelf and no true minimum.", "top_above_the_reactants_eV": {"rev-vdW-DF2": 0.96, "r²SCAN+rVV10": 0.9, "optB88-vdW": 0.95, "RPBE": 1.22, "range": "0.32 eV, 32% of their mean size (0.06 eV without RPBE)"}, "reaction_energy_eV": {"rev-vdW-DF2": -0.43, "r²SCAN+rVV10": -0.69, "optB88-vdW": -0.53, "RPBE": -0.12, "range": "0.57 eV, 129% of their mean size (0.26 eV without RPBE)", "signs": "agree"}, "rates": {"about": "By transition-state theory, at kT/h over the highest in free energy of the top and the two sides, with no tunnelling, diffusion or count of equivalent paths. Where two fragments meet, a constant is per site, and is to be multiplied by both coverages. The adsorbate's atoms vibrate harmonically on a rigid slab, with imaginary modes and those under 50 cm⁻¹ raised to that, which understates the entropy of what is loosely bound.", "°C": [200, 300, 400], "forward": {"rev-vdW-DF2_zero_point_change_to_the_top_eV": -0.17, "rev-vdW-DF2_prefactor_over_the_top_at_300_°C_per_s": "7.1e+11", "log10_rate_constant_per_s": {"rev-vdW-DF2": [3.4, 4.9, 5.9], "r²SCAN+rVV10": [4.0, 5.4, 6.4], "optB88-vdW": [3.5, 5.0, 6.0], "RPBE": [0.6, 2.6, 4.0], "range": [3.4, 2.8, 2.4], "range_without_RPBE": [0.6, 0.5, 0.5]}}, "backward": {"rev-vdW-DF2_zero_point_change_to_the_top_eV": -0.02, "rev-vdW-DF2_prefactor_over_the_top_at_300_°C_per_s": "1.5e+13", "log10_rate_constant_per_s": {"rev-vdW-DF2": [-1.4, 1.2, 3.0], "r²SCAN+rVV10": [-3.6, -0.7, 1.4], "optB88-vdW": [-2.4, 0.3, 2.3], "RPBE": [-0.9, 1.6, 3.3], "range": [2.7, 2.3, 1.9], "range_without_RPBE": [2.2, 1.9, 1.6]}}}, "in_rev-vdW-DF2": {"apart": {"Ti(N(CH3)2)2(NH3)(Cp)*": "Ti to 1 N and 4 Ti; N to 1 Ti (×2)", "Ti(N(CH3)2)2(NH2)(Cp)*": "Ti to 1 N and 4 Ti; N to 1 Ti (×3)", "H*": "H to 1 Ti"}, "along_the_path": {"before": {"eV_against_the_top_on_the_structures_mesh": -0.74, "parting_N30–H33_Å": 1.02, "bonded": "Ti to 1 N and 4 Ti; N to 1 Ti (×2)"}, "top": {"eV_against_the_top_on_the_structures_mesh": 0.0, "parting_N30–H33_Å": 1.39, "bonded": "Ti to 1 N and 4 Ti; N to 1 Ti (×2); C to 1 Ti"}, "after": {"eV_against_the_top_on_the_structures_mesh": -1.14, "parting_N30–H33_Å": 2.27, "bonded": "Ti to 1 N and 4 Ti; N to 1 Ti (×2); C to 1 Ti; H to 1 Ti"}}, "at_the_top": {"bonds_to_the_slab_Å": {"Ti1–N(s)": [2.02], "Ti1–Ti(s)": [2.95, 2.98, 3.01, 3.13], "N6–Ti(s)": [2.2], "N15–Ti(s)": [2.19], "C24–Ti(s)": [2.64]}, "own_bonds_Å": {"Ti1–N6": 2.25, "C2–N6": 1.47, "N6–C7": 1.47, "Ti1–N15": 2.18, "C11–N15": 1.47, "N15–C16": 1.46, "Ti1–C22": 2.51, "C20–C22": 1.4, "C22–C24": 1.45, "C24–C26": 1.45, "C20–C28": 1.42, "C26–C28": 1.39, "Ti1–N30": 2.1, "Ti1–H33": 1.9}, "bader_charge_e": -0.63, "bader_charges_e": {"Ti1": 1.71, "C2": 0.31, "N6": -1.14, "C7": 0.3, "C11": 0.29, "N15": -1.15, "C16": 0.32, "C20": -0.04, "C22": -0.18, "C24": -0.31, "C26": -0.09, "C28": -0.05, "N30": -1.07}, "work_function_eV": {"clean": 3.18, "with_it": 3.4}, "d_band_centre_of_the_bonded_atoms_when_clean_eV": 0.79, "largest_move_of_a_slab_atom_Å": 0.18, "wavenumbers_cm-1": "1249i 66 78 89 103 124 131 136 142 165 184 191 202 208 224 232 249 257 268 276 285 290 298 333 350 377 383 430 435 451 499 502 577 582 604 655 693 713 718 802 814 835 869 902 914 983 989 1009 1013 1021 1043 1056 1058 1065 1085 1095 1105 1107 1111 1191 1197 1214 1295 1352 1355 1360 1365 1391 1393 1400 1419 1420 1432 1436 1447 1448 1456 1459 1462 1518 2769 2777 2805 2834 2863 2866 2888 2918 3015 3019 3022 3053 3053 3073 3101 3112 3125 3411 3503", "structure_Å": "Ti1 0.00 0.00 2.09; C2 -2.54 -1.81 2.73; H3 -2.56 -1.81 3.84; H4 -3.05 -0.91 2.36; H5 -3.15 -2.70 2.43; N6 -1.17 -1.92 2.22; C7 -0.65 -3.16 2.81; H8 0.38 -3.37 2.48; H9 -0.65 -3.12 3.92; H10 -1.29 -4.02 2.52; C11 2.40 1.98 2.75; H12 2.91 2.91 2.42; H13 2.38 2.00 3.85; H14 3.00 1.11 2.44; N15 1.05 1.91 2.19; C16 0.35 3.09 2.70; H17 0.36 3.12 3.81; H18 -0.69 3.13 2.35; H19 0.86 4.03 2.37; C20 2.47 -0.51 4.64; H21 2.25 -0.07 5.61; C22 1.54 -1.07 3.77; H23 0.52 -1.32 4.06; C24 2.23 -1.51 2.57; H25 1.93 -2.41 2.03; C26 3.63 -1.23 2.81; H27 4.45 -1.56 2.18; C28 3.76 -0.61 4.05; H29 4.69 -0.26 4.49; N30 -1.31 0.77 3.54; H31 -2.18 0.33 3.87; H32 -1.27 1.72 3.89; H33 -1.63 0.97 2.21; Ti(s) -1.81 1.03 -0.04; Ti(s) 1.14 1.75 0.01; Ti(s) -1.05 -1.92 0.03; Ti(s) 1.95 -1.21 -0.04; N(s) 0.07 -0.10 0.08"}}, "notes": ["Whatever has over nine atoms other than H is in a wider cell than the rest. Each energy is taken against its own cell's clean slab."], "run_times": ["a search for a fragment's poses with the learned potential PET-MAD (153 atoms): 2,072 s on 16 vCPUs (Intel Xeon).", "a search for a step's saddles with the learned potential PET-MAD (153 atoms): 2,632 s on 16 vCPUs (AMD EPYC).", "rev-vdW-DF2 search for a saddle and its ends in our DFT code, with the learned potential PET-MAD choosing the steps, 2 runs (153 atoms): 1,423 to 4,452 s each on 16 vCPUs (AMD EPYC, Intel Xeon).", "rev-vdW-DF2 relaxation of a slab in our DFT code (120 atoms): 53 s on 16 vCPUs (AMD EPYC).", "rev-vdW-DF2 single point on a slab in our DFT code, with a search for lower electronic states, 3 runs (120 to 153 atoms): 85 to 1,337 s each on 16 vCPUs (AMD EPYC, Intel Xeon).", "r²SCAN+rVV10 single point on a slab in our DFT code, with a search for lower electronic states, 2 runs (120 to 153 atoms): 297 to 438 s each on 16 vCPUs (Intel Xeon).", "optB88-vdW single point on a slab in our DFT code, with a search for lower electronic states, 2 runs (120 to 153 atoms): 63 to 85 s each on 16 vCPUs (AMD EPYC).", "RPBE single point on a slab in our DFT code, with a search for lower electronic states, 2 runs (120 to 153 atoms): 38 to 45 s each on 16 vCPUs (AMD EPYC, Intel Xeon).", "searches for saddles and their ends with a learned potential, and not DFT (153 atoms): 20 s on one shared H100.", "rev-vdW-DF2 force constants of an adsorbate by finite differences in our DFT code, 6 runs (153 atoms): 753 to 2,510 s each on 16 vCPUs (AMD EPYC, Intel Xeon)."]}